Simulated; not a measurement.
{"formula": "LuAlCO", "space_group": "P6_3mc", "property": "refractive index and optical absorption", "method": {"name": "r²SCAN by independent particles, moved to HSE06's gap, without excitons, local fields, phonons or spin–orbit coupling", "program": "dft", "known_error": "In our tests on 54 crystals with direct gaps over 1.2 eV, it missed the refractive index measured below the gap by 3% on average, while Abbe numbers were about a quarter too high, and absorption near the edge was often only half the measured."}, "notes": ["r²SCAN puts lutetium's filled 4f level too high, so it may form the valence top here or mix into it, where a real crystal's doesn't.", "The onsets share the error of HSE06's gap. In our tests on 150 semiconductors to which it gave 1 to 4 eV, HSE06 missed the measured gap by 0.3 eV on average, and was up to about 1 eV too narrow in ionic ones.", "The remaining notes are on the crystal's structure and ground state.", "The gap in r²SCAN is typically 20 to 30% too narrow, by our tests."], "caution": "Some of these results are doubtful; see the notes after them.", "values": {"refractive_index_at_long_wavelengths": 2.51, "electronic_permittivity": 6.28, "refractive_index_at_589_nm": 2.66, "refractive_index_at_589_nm_by_polarisation": {"across c": 2.75, "along c": 2.46}, "birefringence_at_long_wavelengths": 0.212, "birefringence_at_589_nm": 0.282, "abbe_number": null, "onset_of_direct_absorption_at_1_per_μm_eV": 3.4, "onset_above_band_gap_eV": 1.1, "onset_of_direct_absorption_at_10_per_μm_eV": 3.73, "direct_absorption_at_589_nm_per_μm": 0, "efficiency_of_an_ideal_solar_cell_0.5_μm_thick_by_direct_absorption_percent": 1.0}, "structure": {"cell": {"a": 3.362, "c": 10.378}, "sites": [["Lu", "2b", "1/3", "2/3", 0], ["Al", "2a", 0, 0, 0.218], ["C", "2b", "1/3", "2/3", 0.6444], ["O", "2a", 0, 0, 0.3914]], "relaxed_in": "r²SCAN", "starting_structure": "a calculated one, made by putting other elements into a structure from the Materials Project or the Crystallography Open Database and relaxing it with the learned potential PET-OMat"}, "ground_state": {"method": "r²SCAN", "program": "dft", "energy_above_hull_meV_per_atom": 0, "magnetic_order": "none"}, "notes_on_the_results": {"notes": ["Every transition is moved up by 0.67 eV, which makes the least direct gap 3.37 eV, as in HSE06. The band gap in HSE06 is 2.30 eV, and without phonons nothing is absorbed between the two.", "The transition across r²SCAN's least direct gap, at M, is weak: its Kane energy 2|p|²/m is 0.39 eV, as a mean over polarisations (0.00 across c and 1.2 along c). The first transition at that point whose mean Kane energy is 1 eV or more lies 0.36 eV higher.", "Some polarisation reaches 1 per μm at 3.37 eV, and at 3.66 eV all of them do, a spread of 0.29 eV. By axis, it is first reached at 3.66 eV across c and 3.37 eV along c.", "Up to 10 eV, the mean ε₂, smoothed by 0.1 eV, has peaks of 8.5 at 4.0 eV, 6.7 at 5.2 eV, 6.3 at 6.4 eV and 7.7 at 9.3 eV.", "The mean index rises by 0.1306 from 656 to 486 nm, for an Abbe number of 12.7, which doesn't count, since with phonons the crystal would absorb some of that light across its indirect gap.", "Sunlight (AM1.5G) offers 8.9 mA/cm² above the band gap of 2.30 eV, of which a film 500 nm thick on a mirror, with no reflection at its front, absorbs 0.6 by direct transitions. With only the radiative loss of a perfect absorber with that gap, a film's efficiency would be 1.0%. With so indirect a gap a real film also absorbs with a phonon's help, as silicon does, and could be far more efficient."]}, "run_times": {"this_property": ["HSE06 single point with band energies (8 atoms, 147 k-points, bands at 3 k-points): 15 s on 16 vCPUs (AMD EPYC).", "r²SCAN single point with independent-particle optics (8 atoms, 243 k-points, 72 bands, k·p interpolation between the k-points): 41 s on 4 vCPUs (AMD EPYC).", "r²SCAN single point with independent-particle optics (8 atoms, 243 k-points, 1 k-point for the optics, 23 empty bands): 11 s on 4 vCPUs (AMD EPYC).", "Together these used 7.5 vCPU-minutes."]}}